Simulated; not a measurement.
{"formula": "BaAuPuTe3", "space_group": "Cmcm", "property": "orbital make-up of the electronic states", "method": {"name": "r²SCAN+rVV10, with Löwdin's projections of the states", "program": "our DFT code", "known_error": "In our tests on 61 crystals, our DFT code and VASP agreed within 0.05 eV on a centre and 1 point on a share nine times in ten, but another choice of orbitals often changes a share by 10 to 60% of itself, and typically moves a centre by 0.1 eV, or by 0.3 for an early metal's d and 0.7 for a metal's p."}, "notes": ["Our DFT code projects the states on free atoms' orbitals, made orthogonal by Löwdin's method, and our own script averages over energy, so counts and shares are approximate.", "A shell's centre is the mean energy of the middle 80% of its filled states, over all its element's atoms, and its marks are the means around their 10% and 90% points. Its count includes its share of the bonds, so a formally empty shell has one too.", "Energies are from the valence-band top, and states are counted down to −12 eV, or −17 for Ba 5p, Pu 6d, Te 5s and Te 5p. A shell may have gaps between its marks, so its centre is a mean and needn't be a level. Weight in a distant band can pull a mark far out, and the centre too.", "In reality the 5f states of Pu are much changed by spin–orbit coupling and by correlation, which are left out, so their figures are only a rough guide.", "The shares of the highest filled and the lowest empty state are means over any states that are degenerate with them. Those within 0.3 eV can differ, since a flatter band nearby can outweigh that state.", "The rest of the states lies in shells that aren't named, such as most elements' outer s, or in no orbital, as between the atoms. Most metals' empty p shells aren't projected on, so their neighbours' counts and shares take in part of that weight.", "The empty d shell of Ba is projected on for the shares, and not for the counts.", "The d shells of Ba and Pu are wide enough to take in part of the neighbours' states, so their weight in the filled states can be too high.", "These states are calculated without spin–orbit coupling, which would split Au 5d, Ba 5p and Te 5p.", "The remaining notes are on the crystal's structure and ground state.", "A partly filled 5f shell has several states in r²SCAN, and a calculation can end in one that is up to 0.1 eV per atom above the lowest, with another gap and another ranking of the magnetic orders.", "Without spin–orbit coupling, a narrow gap in r²SCAN+rVV10 of a compound of Sb, Te, Hg or Tl can be too wide as well as too narrow.", "r²SCAN+rVV10 can choose the wrong magnetic order, or give one to a crystal that really has none."], "caution": "The crystal's structure or ground state is in some doubt; see the notes after the results.", "values": {"filled_shells": {"Ba 5p": {"electrons_per_atom": 6.0, "centre_eV": -14.02, "lower_mark_eV": -14.2, "upper_mark_eV": -13.4}, "Au 5d": {"electrons_per_atom": 9.8, "centre_eV": -4.5, "lower_mark_eV": -5.2, "upper_mark_eV": -2.2}, "Pu 6d": {"electrons_per_atom": 2.3, "centre_eV": null, "lower_mark_eV": null, "upper_mark_eV": -1.6}, "Pu 5f": {"electrons_per_atom": 5.4, "centre_eV": -1.12, "lower_mark_eV": -2.1, "upper_mark_eV": -0.5}, "Te 5s": {"electrons_per_atom": 1.7, "centre_eV": -11.3, "lower_mark_eV": -11.9, "upper_mark_eV": -9.1}, "Te 5p": {"electrons_per_atom": 4.7, "centre_eV": -2.8, "lower_mark_eV": -5.1, "upper_mark_eV": -1.2}}, "shares_within_0.3_eV_of_the_valence_band_top_percent": {"Pu 5f": 50, "Te 5p": 36, "Au 5d": 5, "Pu 6d": 3, "Ba 5d": 2, "Te 5s": 1, "the rest": 3}, "shares_within_0.3_eV_of_the_conduction_band_bottom_percent": {"Pu 5f": 83, "Te 5p": 7, "Ba 5d": 3, "Pu 6d": 3, "Au 5d": 1, "the rest": 2}, "shares_of_the_highest_filled_state_percent": {"Te 5p": 45, "Pu 5f": 43, "Au 5d": 6, "Ba 5d": 2, "the rest": 5}, "shares_of_the_lowest_empty_state_percent": {"Pu 5f": 76, "Ba 5d": 13, "Te 5p": 5, "the rest": 5}, "other_spins_edge_below_the_valence_band_top_eV": 0.45, "other_spins_edge_above_the_conduction_band_bottom_eV": 0.76, "top_and_bottom_have_opposite_spins": false}, "structure": {"cell": {"a": 4.484, "b": 15.072, "c": 11.474}, "sites": [["Ba", "4c", 0, 0.2437, 0.25], ["Au", "4c", 0, 0.535, 0.25], ["Pu", "4a", 0, 0, 0], ["Te", "4c", 0, 0.9202, 0.25], ["Te", "8f", 0, 0.3584, 0.5545]], "relaxed_in": "r²SCAN+rVV10", "starting_structure": "a calculated one from the Alexandria database"}, "ground_state": {"method": "r²SCAN+rVV10", "program": "our DFT code", "energy_above_hull_meV_per_atom": 0, "magnetic_order": "ferromagnetic", "kind_of_order_is_decided_in_this_method": false}, "notes_on_the_results": {"notes": ["Part of Pu 6d lies far down, among the s bands, which pull its lower mark down to −11.3 eV, and can pull its centre too, which comes out at −4.25 eV, so neither is given as a value.", "The highest energy at which Ba 5p holds most of the states is −13.83 eV, and the next band begins 1.55 eV above that.", "The remaining notes are on the crystal's structure and ground state.", "The ground state's moments on plutonium are the spins alone, without the orbital moments that spin–orbit coupling brings. The real moments on plutonium, and their order, may be quite different, or they may vanish.", "The magnetic order is undecided, since the lowest states are too close to rank with confidence.", "The gap depends on the order: in r²SCAN+rVV10 and on the same k-points, another state, with opposed spins and no net moment, has a gap that is 0.12 eV wider."]}, "run_times": {"this_property": ["Our DFT code, r²SCAN+rVV10 single point with density of states, 4 runs (12 atoms, 845-point k-mesh for the density of states, spin-polarised): from 2.0 min (147 k-points) to 8.9 min (400 k-points) on 16 vCPUs, summing to 23 min.", "Of these, the runs added for the analysis of the shells (methods run: r²SCAN+rVV10) used 3.8 vCPU-hours.", "Of these, the runs added for the analysis of the band edges (methods run: r²SCAN+rVV10) used 2.2 vCPU-hours.", "A calculation may also rest on runs that weren't added for it."]}}